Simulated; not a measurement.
{"formula": "Ca4Al3Si", "space_group": "Pmm2", "property": "orbital make-up of the electronic states", "method": {"name": "r²SCAN, with Löwdin's projections of the states", "program": "our DFT code", "known_error": "In our tests on 61 crystals, our DFT code and VASP agreed within 0.05 eV on a centre and 1 point on a share nine times in ten, but another choice of orbitals often changes a share by 10 to 60% of itself, and typically moves a centre by 0.1 eV, or by 0.3 for an early metal's d and 0.7 for a metal's p."}, "notes": ["Our DFT code projects the states on free atoms' orbitals, made orthogonal by Löwdin's method, and our own script averages over energy, so counts and shares are approximate.", "A shell's centre is the mean energy of the middle 80% of its filled states, over all its element's atoms, and its marks are the means around their 10% and 90% points. Its count includes its share of the bonds, so a formally empty shell has one too.", "Energies are from the Fermi level, and states are counted down to −17 eV. A shell may have gaps between its marks, so its centre is a mean and needn't be a level. Weight in a distant band can pull a mark far out, and the centre too.", "Densities of states are of both spins, and are converged to about 5%, except beside narrow peaks and in dips. Those at the Fermi level are averaged over about 0.1 eV, so beside a steep edge they take in its tail.", "The rest of the states lies in shells that aren't named, such as most elements' outer s, or in no orbital, as between the atoms. Most metals' empty p shells aren't projected on, so their neighbours' counts and shares take in part of that weight.", "The empty d shell of Ca is projected on for the shares, and not for the counts.", "The d shell of Ca is wide enough to take in part of the neighbours' states, so its weight at the Fermi level can be too high."], "structure": {"cell": {"a": 4.26, "b": 4.508, "c": 11.36}, "sites": [["Ca", "1a", 0, 0, 0], ["Ca", "1b", 0, 0.5, 0.496], ["Ca", "1c", 0.5, 0, 0.2765], ["Ca", "1d", 0.5, 0.5, 0.7895], ["Al", "1a", 0, 0, 0.7075], ["Al", "1b", 0, 0.5, 0.1995], ["Al", "1c", 0.5, 0, 0.5752], ["Si", "1d", 0.5, 0.5, 0.0722]], "relaxed_in": "r²SCAN", "starting_structure": "a calculated one from the Alexandria database"}, "values": {"filled_shells": {"Al 3p": {"electrons_per_atom": 2.9, "centre_eV": -1.64, "lower_mark_eV": -4.8, "upper_mark_eV": -0.2}, "Si 3p": {"electrons_per_atom": 3.8, "centre_eV": -2.06, "lower_mark_eV": -4.5, "upper_mark_eV": -0.7}}, "states_at_the_fermi_level_per_eV_per_atom": 0.64, "mean_states_per_eV_per_atom_in_ranges_from_the_fermi_level": {"−1.5 to 0 eV": 0.64, "−0.3 to 0 eV": 0.65, "0 to 0.3 eV": 0.47, "0 to 1.5 eV": 0.53}, "shares_at_the_fermi_level_percent": {"Al 3p": 50, "Ca 3d": 36, "Si 3p": 6, "the rest": 8}, "states_at_the_fermi_level_per_eV_per_atom_of_its_element": {"Ca 3d": 0.46, "Al 3p": 0.86, "Si 3p": 0.32}}, "ground_state": {"method": "r²SCAN", "program": "our DFT code", "energy_above_hull_meV_per_atom": 65, "magnetic_order": "none"}, "notes_on_the_results": {"notes": ["Within 1.5 eV of the Fermi level the density of states, per eV and atom and averaged over about 0.1 eV, is highest (0.81) at −0.80 eV. It stays above half of that from −1.73 to +0.23 eV, which reaches beyond those 1.5 eV. Within 1.5 eV of the Fermi level it is lowest (0.37) at +0.45 eV."]}, "run_times": {"this_property": ["Our DFT code, r²SCAN single point with density of states, 2 runs (8 atoms, 192 k-points, 1,440-point k-mesh for the density of states): 27 to 33 s each on 16 vCPUs (AMD EPYC).", "Of these, the runs added for the analysis of the shells (methods run: r²SCAN) used 8.8 vCPU-minutes.", "Of these, the runs added for the analysis of the Fermi level (methods run: r²SCAN) used 7.2 vCPU-minutes.", "A calculation may also rest on runs that weren't added for it."]}}